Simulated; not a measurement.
{"formula": "La6Ag2N", "space_group": "P2_1/c", "property": "relaxed structure and formation energy", "method": {"name": "r²SCAN", "program": "dft", "known_error": "On alloys and other crystals with few anions or none in our tests, it missed measured formation enthalpies by 0.05 eV per atom and volumes by 1.5% on average. Its competing phases and elements may have used any of our builds. Put on one zero, their energies agreed within 0.13 meV per atom in nine of ten, but about one magnetic run in fifty ended in another state."}, "notes": ["A learned potential took the relaxation's first steps, and DFT finished it. No distortion of lower symmetry was looked for, except any that an order of spins or orbitals brings, so the crystal may be unstable against one.", "The hull is built from a list of measured and predicted phases of these elements, in the same method. Most of those were relaxed by a learned potential and then loosely by DFT, which in a few left the potential's cell as it was.", "In our tests the cohesive energies of 22 transition metals missed by 0.4 eV per atom on average, and a compound carries its elements' errors in proportion.", "The states at the Fermi level are averaged over about 0.1 eV.", "A label such as La1 counts that element's sites, in the structure's order.", "The formation energy is relative to double hcp La, fcc Ag and N₂ molecules.", "Our list of phases has no other structure of this formula, so none was compared."], "caution": "Some of these results are doubtful; see the notes after them.", "structure": {"cell": {"a": 6.868, "b": 7.482, "c": 12.57, "beta": 122.74}, "sites": [["La", "4e", 0.1161, 0.0219, 0.2361], ["La", "4e", 0.2245, 0.7095, 0.0518], ["La", "4e", 0.3597, 0.1797, 0.0502], ["Ag", "4e", 0.306, 0.0902, 0.7451], ["N", "2a", 0, 0, 0]], "relaxed_in": "r²SCAN", "before_relaxation": {"source": "a calculated one from the Alexandria database", "space_group": "P2_1/c", "cell": {"a": 6.769, "b": 7.561, "c": 12.528, "beta": 122.08}, "sites": [["La", "4e", 0.1153, 0.0253, 0.2343], ["La", "4e", 0.2136, 0.7087, 0.0485], ["La", "4e", 0.3627, 0.174, 0.0462], ["Ag", "4e", 0.3153, 0.0949, 0.7446], ["N", "2a", 0, 0, 0]]}}, "values": {"formation_energy_eV_per_atom": -0.452, "energy_above_hull_meV_per_atom": 29, "cohesive_energy_eV_per_atom": 4.24, "band_gap_eV": 0.0, "states_at_fermi_level_per_eV_per_atom": 0.89, "unenhanced_sommerfeld_coefficient_mJ_per_K2_per_mol_of_atoms": 2.1, "density_g_per_cm3": 6.5, "volume_Å3_per_atom": 30.18, "magnetic_order": "ferromagnetic", "kind_of_order_is_decided_in_this_method": false, "net_moment_μB_per_formula_unit": 0.74, "dimensions_of_bonding": 3, "is_polar": false, "nearest_neighbours_Å": {"La–N": 2.54, "La–Ag": 3.1}, "neighbours": {"La1": "1 N at 2.63 Å, 3 Ag (1 at 3.15, 1 at 3.16 and 1 at 3.94 Å) and 10 La at 3.63 to 4.15 Å", "La2": "1 N at 2.54 Å, 3 Ag (1 at 3.13, 1 at 3.20 and 1 at 3.65 Å) and 9 La at 3.59 to 4.09 Å", "La3": "1 N at 2.57 Å, 3 Ag (1 at 3.10, 1 at 3.18 and 1 at 3.71 Å) and 9 La at 3.59 to 4.07 Å", "Ag": "9 La (6 at 3.10 to 3.20 and 3 at 3.65 to 3.94 Å)", "N": "6 La (2 at 2.54, 2 at 2.57 and 2 at 2.63 Å) [NLa₆ octahedron]"}, "lowest_mixture_of_other_formulas": [{"formula": "La3AgN", "space_group": "Pnma", "share_of_atoms": 0.556, "formation_energy_eV_per_atom": -0.757, "structure_is_by_analogy": true}, {"formula": "La2Ag", "space_group": "Pnma", "share_of_atoms": 0.333, "formation_energy_eV_per_atom": -0.181, "structure_is_by_analogy": true}, {"formula": "La", "share_of_atoms": 0.111}], "energy_above_that_mixture_meV_per_atom": 29}, "notes_on_the_results": {"notes": ["The magnetic order is undecided, since a rougher run with opposed spins, which are slight within the atomic spheres, ended near or below parallel spins and wasn't followed up. DFT often gives a metal weak moments that the real one lacks, so this one's may not be real."]}, "run_times": {"relaxation_and_ground_state": ["The learned potential PET-MAD, first guess at the structure, which DFT may not use (18 atoms): 14 s on 4 vCPUs (AMD EPYC).", "r²SCAN single point (18 atoms, 24 k-points, spin-polarised): 3.4 min on 4 vCPUs (Intel Xeon).", "r²SCAN single point, 11 runs (18 atoms): from 10 s (75 k-points, light settings) to 3.7 min (75 k-points, spin-polarised, light settings) on 16 vCPUs, summing to 21 min.", "r²SCAN relaxation (18 atoms, 72 k-points, spin-polarised, 7 steps): 3.4 min on 16 vCPUs (Intel Xeon).", "r²SCAN single point with band energies (18 atoms, 168 k-points, bands at 159 k-points, spin-polarised): 6.8 min on 16 vCPUs (Intel Xeon).", "Together these used 8.4 vCPU-hours."]}}